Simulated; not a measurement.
{"formula": "FeCl2", "space_group": "C2/m", "property": "a calculation that gave no result", "of": "the formation energy and the cohesive energy", "method": {"name": "the RPA on formation and cohesion, starting from the crystal as relaxed in r²SCAN+U+rVV10 (U = 2.5 eV on Fe)", "program": "VASP 6.6.1", "in_general": "Exact exchange plus correlation in the random-phase approximation (RPA), on r²SCAN's orbitals, for the relaxed crystal, its elements and most free atoms, without vibrations. It takes metals and magnets. In our tests it missed 41 measured formation enthalpies by 0.05 eV per atom on average, and r²SCAN by 0.07. Twelve light insulators' cohesive energies were 0.1 to 0.4 eV per atom below the measurements in Goldzak et al. (2022). VASP gives the exchange and correlation energies. In a second check, our DFT code repeats them for the crystal and most elements, but no free atom. Our own scripts combine and extrapolate runs with several cutoffs, k-meshes, boxes and frozen cores."}, "notes": ["Its times may leave out other runs that it had begun."], "structure": {"cell": {"a": 6.283, "b": 3.543, "c": 6.211, "beta": 110.34}, "sites": [["Fe", "2a", 0, 0, 0], ["Cl", "4i", 0.2529, 0, 0.7629]], "relaxed_in": "r²SCAN+U+rVV10 (U = 2.5 eV on Fe)", "starting_structure": "a calculated one from the Materials Project"}, "notes_on_the_results": {"notes": ["Started afresh, as the RPA's runs are, r²SCAN didn't reach the state that it was relaxed in. It gave up to 3.6 μB on an atom, and no gap."]}, "run_times": {"this_calculation": ["Choice of k-meshes: 1 s on 4 vCPUs (AMD EPYC).", "VASP, r²SCAN ground state (6 atoms, 16 k-points, spin-polarised): 57 s on 16 vCPUs (AMD EPYC).", "Together these used 15 vCPU-minutes."]}}